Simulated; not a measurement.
{"formula": "K4RhIr3Se8", "space_group": "R-3m", "property": "relaxed structure and formation energy", "method": {"name": "r²SCAN", "program": "dft", "known_error": "On compounds other than oxides and halides in our tests, it missed measured formation enthalpies by 0.06 eV per atom and volumes by 1.6% on average. Its competing phases and elements may have used any of our builds. Put on one zero, their energies agreed within 0.13 meV per atom in nine of ten, but about one magnetic run in fifty ended in another state."}, "notes": ["A learned potential took the relaxation's first steps, and DFT finished it. No distortion of lower symmetry was looked for, except any that an order of spins or orbitals brings, so the crystal may be unstable against one.", "The values with spin–orbit coupling rest on a further run, with no atom moved. All the others leave it out.", "The hull is built from a list of measured and predicted phases of these elements, in the same method. Most of those were relaxed by a learned potential and then loosely by DFT, which in a few left the potential's cell as it was.", "In our tests the cohesive energies of 22 transition metals missed by 0.4 eV per atom on average, and a compound carries its elements' errors in proportion.", "A label such as K1 counts that element's sites, in the structure's order.", "The formation energy is relative to bcc K, fcc Rh, fcc Ir and trigonal Se.", "Our list of phases has no other structure of this formula, so none was compared."], "caution": "Some of these results are doubtful; see the notes after them.", "structure": {"cell": {"a": 7.74, "c": 21.167}, "sites": [["K", "3a", 0, 0, 0], ["K", "9e", 0.5, 0, 0], ["Rh", "3b", 0, 0, 0.5], ["Ir", "9d", 0.5, 0, 0.5], ["Se", "6c", 0, 0, 0.2231], ["Se", "18h", 0.1664, 0.8336, 0.11]], "relaxed_in": "r²SCAN", "before_relaxation": {"source": "a calculated one from the Alexandria database", "space_group": "R-3m", "cell": {"a": 7.837, "c": 21.194}, "sites": [["K", "3a", 0, 0, 0], ["K", "9e", 0.5, 0, 0], ["Rh", "3b", 0, 0, 0.5], ["Ir", "9d", 0.5, 0, 0.5], ["Se", "6c", 0, 0, 0.2222], ["Se", "18h", 0.1663, 0.8337, 0.111]]}}, "values": {"formation_energy_eV_per_atom": -0.794, "energy_above_hull_meV_per_atom": 4, "cohesive_energy_eV_per_atom": 3.95, "band_gap_eV": 0.97, "density_g_per_cm3": 6.66, "volume_Å3_per_atom": 22.88, "magnetic_order": "none", "formation_energy_with_spin_orbit_eV_per_atom": -0.791, "band_gap_with_spin_orbit_eV": 0.91, "dimensions_of_bonding": 3, "is_polar": false, "nearest_neighbours_Å": {"Ir–Se": 2.53, "Rh–Se": 2.54, "K–Se": 3.23}, "neighbours": {"K1": "6 Se at 3.23 Å", "K2": "6 Se at 3.23 Å", "Rh": "6 Se at 2.54 Å [RhSe₆ octahedron, angles 80 to 100°]", "Ir": "6 Se at 2.53 Å [IrSe₆ octahedron, angles 80 to 100°]", "Se1": "3 Ir at 2.53 Å and 3 K at 3.23 Å", "Se2": "2 Ir at 2.53 Å, 1 Rh at 2.54 Å and 3 K at 3.23 Å"}, "shortest_distances_of_other_pairs_Å": {"K–K": 3.87, "Rh–Ir": 3.87, "Ir–Ir": 3.87}, "lowest_mixture_of_other_formulas": [{"formula": "KIrSe2", "space_group": "P-3m1", "share_of_atoms": 0.75, "formation_energy_eV_per_atom": -0.774, "structure_is_from": "OQMD"}, {"formula": "KRhSe2", "space_group": "P-3m1", "share_of_atoms": 0.25, "formation_energy_eV_per_atom": -0.872, "structure_is_from": "Alexandria"}], "energy_above_that_mixture_meV_per_atom": 4}, "notes_on_the_results": {"notes": ["Through its 6 Se, Rh shares edges with 6 Ir. Through its 6 Se, Ir shares edges with 2 Rh and 4 Ir. That count leaves out K.", "No moments survive from a start with parallel spins.", "Whether the band gap is direct is left open, since the calculated cell is nearly 4 copies of a smaller one, whose bands it folds together.", "At its size, the gap in r²SCAN is typically 20 to 40% too narrow, by our tests, and can be under half the real one."]}, "run_times": {"relaxation_and_ground_state": ["The learned potential PET-MAD, first guess at the structure, which DFT may not use (16 atoms): 12 s on 4 vCPUs (AMD EPYC).", "r²SCAN single point, 3 runs (16 atoms): from 8 s (16 k-points) to 26 s (3×3×3 k-mesh, spin-polarised) on 4 vCPUs (Intel Xeon), summing to 57 s.", "r²SCAN relaxation (16 atoms, 3×3×3 k-mesh, 6 steps): 22 s on 4 vCPUs (Intel Xeon).", "r²SCAN single point with band energies (16 atoms, 3×3×3 k-mesh, bands at 40 k-points): 11 s on 16 vCPUs (Intel Xeon).", "r²SCAN single point with band energies (16 atoms, 3×3×3 k-mesh, bands at 31 k-points): 27 s on 4 vCPUs (Intel Xeon).", "r²SCAN+SOC single point with band energies (16 atoms, 16 k-points, bands at 11 k-points): 35 s on 16 vCPUs (Intel Xeon).", "Together these used 20 vCPU-minutes."]}}